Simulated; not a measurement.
{"formula": "HgCdSe2", "space_group": "Cm", "property": "surface energy and band edges", "of": {"face": "(2 0 -1)", "terminations": ["Se, with Hg at 0.35 Å, Se at 1.44 Å and Cd at 1.76 Å beneath it as cut", "Hg, with Se at 0.37 Å and Cd at 1.43 Å beneath it as cut"]}, "method": {"name": "r²SCAN+rVV10 on a slab", "program": "dft"}, "notes": ["The cut breaks 4.9 Hg–Se (2.66 Å) and 2.4 Cd–Se (2.64 Å) bonds per nm², for the two new faces together.", "The slab's two sides differ, so its energy and stress are their means, and any pair of numbers is in the order of the terminations.", "The slab is bare and stoichiometric. A learned potential (PET-OMat) chose its cut.", "The values leave out spin–orbit coupling.", "The remaining notes are on the crystal's structure and ground state.", "With spin–orbit coupling a gap in r²SCAN+rVV10 is usually too narrow, so it needn't be nearer the real one than the gap without."], "caution": "Some of these results are doubtful; see the notes after them.", "values": {"mean_surface_energy_J_per_m2": null, "ionisation_energy_eV": null, "electron_affinity_eV": null}, "structure": {"cell": {"a": 14.368, "b": 4.334, "c": 7.486, "beta": 100.07}, "sites": [["Hg", "2a", 0, 0, 0], ["Hg", "2a", 0.2498, 0, 0.747], ["Cd", "2a", 0.5001, 0, 0.4979], ["Cd", "2a", 0.7504, 0, 0.2469], ["Se", "2a", 0.1885, 0, 0.0624], ["Se", "2a", 0.4379, 0, 0.8098], ["Se", "2a", 0.6865, 0, 0.5573], ["Se", "2a", 0.9371, 0, 0.3139]], "relaxed_in": "r²SCAN+rVV10", "starting_structure": "a calculated one from the Alexandria database", "slab": {"atoms": 32, "thickness_A": 22.5, "surface_cell": {"a": 4.33, "b": 9.67, "gamma": 77.1}}}, "ground_state": {"method": "r²SCAN+rVV10", "program": "dft", "energy_above_hull_meV_per_atom": 17, "magnetic_order": "none"}, "notes_on_the_results": {"notes": ["As cut, the slab seems to have an electric field inside, from a polar cut or from charge that passes between its sides, and it wasn't relaxed. Another termination of this face needn't have one. Such a field tilts a slab's levels, and makes its energy depend on its thickness. So its figures are unreliable, and none is given as a value.", "The remaining notes are on the crystal's structure and ground state.", "In r²SCAN+rVV10, a gap as narrow as this crystal's is often half the real one, or less."], "on_the_method": {"known_error": "None applies, since it gives no value."}}, "run_times": {"this_property": ["The learned potential PET-OMat, first guess at the structure, which DFT may not use (8 atoms): 9 s on 4 vCPUs (AMD EPYC).", "The learned potential PET-OMat, screening and relaxations of candidate slabs, 5 runs (at most 128 atoms): from 26 s (1 face) to 5.5 min (16 faces) on 16 vCPUs, summing to 8.1 min.", "r²SCAN+rVV10 relaxation in a fixed cell, 8 runs (6 k-points, cell with vacuum): from 43 s (40 atoms, 4 steps) to 2.7 min (64 atoms, 7 steps) on 16 vCPUs (AMD EPYC), summing to 13 min.", "r²SCAN+rVV10 single point, 31 runs: from 11 s (8 atoms, 128 k-points) to 4.8 min (48 atoms, 56 k-points, cell with vacuum) on 16 vCPUs (AMD EPYC), summing to 39 min.", "r²SCAN+rVV10 single point, 3 runs (8 atoms): from 29 s (126 k-points) to 38 s (128 k-points) on 4 vCPUs (AMD EPYC), summing to 98 s.", "r²SCAN+rVV10 single point with band energies, 4 runs (64 atoms, cell with vacuum): from 3.2 min (8 k-points, bands at 17 k-points) to 4.0 min (14 k-points, bands at 15 k-points) on 16 vCPUs (AMD EPYC), summing to 14 min.", "r²SCAN+rVV10 single point with band energies, 2 runs (8 atoms, bands at 1 k-point): 14 s (72 k-points) and 14 s (80 k-points) on 4 vCPUs (AMD EPYC).", "HSE06 single point, 5 runs: from 26 s (8 atoms, 72 k-points) to 6.2 min (40 atoms, 6 k-points, cell with vacuum) on 16 vCPUs (AMD EPYC), summing to 18 min.", "HSE06 single point with band energies (8 atoms, 72 k-points, bands at 5 k-points): 56 s on 16 vCPUs (AMD EPYC).", "Together these used 25 vCPU-hours.", "These runs were for 8 cuts of its faces together."]}}